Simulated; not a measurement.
{"material": "amorphous Si₆₅Al₂₁B₁₄ oxynitride with 53% N", "family": "silicate glasses and oxynitrides", "design": {"base": "Si", "second": "B", "second_percent": 14, "third": "Al", "third_percent": 21, "fourth": null, "fourth_percent": 0, "nitrogen": 53}, "nominal_atomic_percent": {"Al": 8.6, "B": 5.73, "N": 31.3, "O": 27.76, "Si": 26.61}, "method": "One cell of this glass, which learned potentials quenched from the melt and DFT then relaxed. One cell's values scatter about the glass's. Springs kept the hot anions from pairing. So fast a quench leaves more disorder than a real glass has, and the composition may really crystallise or unmix. VASP then calculated the cells in r²SCAN+rVV10 at one k-point, without spin. A cell counts as relaxed if no force is over 0.15 eV/Å. A learned potential proposes how the ions follow a strain or a field, and directions in which it slides are pinned. That can leave one cell's modulus a fifth too high. The moduli are Voigt's averages, an upper bound. Neighbours are counted within 1.32 times the cation's usual distance to its three nearest anions, and their means are over the cations. The mean bond length averages each kind of bond's median. The formation energy is from the elements' crystals and molecules, whose runs had their own cutoff and k-meshes, with no correction. The electrons' responses are plain r²SCAN's. The spectrum is of independent electrons on a finer mesh, with the empty bands raised by HSE06's shift. Tauc's line is fitted where α is 30,000 to 200,000 per cm, and no gap is given where it ends well below the cells' lowest transitions. The index is at 633 nm, from ε∞ in a finite field, with that spectrum's dispersion.", "check_against_measurements": {"summary": "Against measurements on dense films and bulk glasses of oxides and oxynitrides, this method's mean error, and its root-mean-square error in a change, were: density 1% low and 5% (45 cases); Young's modulus 18% low and 21% (29 cases); index 1% high and 3% (34 cases); dielectric constant κ 3% low and 37% (76 cases); Tauc gap 13% low and 23% (31 cases, and 1 with no value). Over amorphous materials of all sorts, they were 1% high and 2% for 50 bond lengths, and 1% high and 13% for 53 coordination numbers. No formation energy or thermal conductivity was compared.", "properties": {"density": {"bar": "met", "least_change_taken_as_resolved": "12%"}, "Young's modulus": {"bar": "missed, with an error in a change of 21% (23% among films), against a bar of 11% and 64% for predicting no change", "least_change_taken_as_resolved": "26%"}, "refractive index": {"bar": "missed, with an error in a change of 4.1% among films, against a bar of 3.5% and 19% for predicting no change", "least_change_taken_as_resolved": "7%"}, "dielectric constant κ": {"bar": "missed, with an error in a change of 37% (45% among films), against a bar of 15% and 90% for predicting no change", "least_change_taken_as_resolved": "45%"}, "Tauc gap": {"bar": "missed, with an error in a change of 23%, against a bar of 9% and 39% for predicting no change", "least_change_taken_as_resolved": "26%"}, "mean bond length": {"bar": "missed, with an error in a change of 2.7% among films, against a bar of 2% and 22% for predicting no change", "least_change_taken_as_resolved": "4%"}, "mean coordination number": {"bar": "missed, with an error in a change of 13% (15% among films), against a bar of 10% and 69% for predicting no change", "least_change_taken_as_resolved": "17%"}}}, "atoms_in_the_cell": {"Al": 9, "B": 6, "N": 31, "O": 28, "Si": 26}, "density_g_per_cm3": 2.816, "youngs_modulus_gpa": 170.008, "mean_coordination": 3.976, "mean_bond_length_angstrom": 1.709, "formation_energy_ev_per_atom": -1.907, "static_dielectric_constant": 7.351, "refractive_index": 1.812, "tauc_gap_ev": 5.024, "bulk_modulus_gpa": 128.659, "shear_modulus_gpa": 66.421, "electronic_dielectric_constant": 3.212, "hse06_gap_between_levels_at_gamma_ev": 4.335, "failures": [], "structure_from_the_learned_potential": {"cubic_cell_side_angstrom": 10.421, "positions_angstrom": {"Al": [[3.949, 9.31, 5.799], [1.745, 1.13, 5.231], [1.487, 5.078, 0.927], [8.179, 8.811, 8.453], [1.292, 8.165, 5.269], [2.859, 3.797, 3.635], [7.057, 10.387, 0.843], [6.892, 6.714, 6.88], [9.052, 7.117, 3.196]], "B": [[1.175, 2.528, 2.546], [8.076, 9.167, 2.586], [7.063, 4.188, 0.741], [10.062, 2.734, 4.839], [1.954, 1.387, 7.892], [3.977, 6.695, 6.223]], "N": [[7.625, 10.168, 9.582], [8.803, 2.684, 4.105], [8.091, 3.515, 1.577], [2.17, 5.552, 3.768], [5.016, 6.153, 6.794], [9.329, 10.387, 7.731], [8.035, 2.042, 7.403], [6.445, 9.239, 2.25], [7.157, 4.827, 7.398], [1.705, 0.004, 8.329], [6.182, 1.507, 3.544], [0.818, 6.931, 0.579], [2.741, 1.649, 6.721], [6.642, 4.263, 3.832], [9.254, 2.169, 9.764], [5.513, 9.478, 4.804], [4.156, 3.329, 5.002], [2.393, 9.828, 4.872], [0.072, 1.963, 1.863], [4.285, 3.51, 2.552], [8.898, 8.227, 1.719], [3.874, 0.103, 2.452], [10.418, 1.572, 5.635], [0.178, 4.117, 0.065], [10.079, 8.239, 9.111], [8.489, 0.234, 2.406], [9.982, 4.015, 7.648], [3.16, 7.438, 5.444], [7.995, 0.31, 5.222], [9.398, 5.344, 3.418], [4.887, 6.704, 3.256]], "O": [[2.723, 8.119, 2.835], [3.723, 10.05, 10.133], [1.433, 2.401, 8.651], [5.806, 3.753, 0.506], [0.465, 5.998, 5.939], [7.032, 6.591, 5.152], [0.268, 7.378, 4.033], [2.338, 4.324, 6.761], [7.189, 7.274, 8.714], [0.473, 3.819, 4.803], [1.23, 5.859, 8.431], [7.455, 8.498, 6.697], [3.175, 4.828, 0.451], [8.141, 8.58, 3.972], [5.705, 7.357, 0.533], [5.734, 1.017, 0.788], [4.629, 3.443, 7.682], [2.437, 8.013, 9.002], [7.164, 6.594, 2.638], [1.923, 2.04, 3.633], [7.49, 5.37, 0.139], [0.049, 9.916, 0.538], [0.957, 10.088, 2.829], [4.122, 9.368, 7.521], [0.494, 8.638, 6.676], [1.577, 3.774, 2.233], [3.524, 2.193, 0.382], [5.27, 5.537, 9.188]], "Si": [[2.509, 9.707, 3.154], [0.109, 3.185, 9.099], [7.872, 1.267, 3.8], [8.278, 4.067, 3.226], [10.12, 8.278, 0.563], [8.339, 3.693, 7.454], [3.491, 3.155, 6.519], [3.232, 6.839, 3.7], [6.43, 6.389, 9.88], [0.33, 9.49, 8.011], [10.209, 0.309, 1.913], [9.552, 3.009, 0.836], [7.194, 9.234, 5.231], [4.162, 0.761, 0.798], [1.097, 7.156, 9.339], [0.912, 4.992, 7.109], [4.181, 3.639, 0.911], [3.086, 9.484, 8.753], [0.476, 5.526, 4.308], [5.407, 10.372, 3.292], [9.027, 0.977, 6.369], [6.298, 5.903, 3.915], [8.441, 1.028, 8.836], [5.343, 3.076, 3.767], [5.917, 7.562, 2.114], [5.46, 4.793, 7.771]]}}, "structure_relaxed_by_dft": {"cubic_cell_side_angstrom": 10.423, "positions_angstrom": {"Al": [[3.954, 9.318, 5.801], [1.753, 1.142, 5.238], [1.49, 5.074, 0.908], [8.18, 8.818, 8.457], [1.291, 8.157, 5.273], [2.855, 3.796, 3.634], [7.065, 10.394, 0.846], [6.892, 6.723, 6.892], [9.049, 7.121, 3.203]], "B": [[1.173, 2.538, 2.54], [8.09, 9.168, 2.586], [7.066, 4.177, 0.742], [10.069, 2.74, 4.844], [1.952, 1.385, 7.901], [3.96, 6.697, 6.236]], "N": [[7.629, 10.17, 9.591], [8.803, 2.691, 4.12], [8.092, 3.508, 1.585], [2.177, 5.553, 3.781], [5.005, 6.153, 6.795], [9.332, 10.388, 7.73], [8.041, 2.038, 7.389], [6.45, 9.241, 2.256], [7.146, 4.827, 7.392], [1.707, 10.422, 8.332], [6.185, 1.511, 3.543], [0.824, 6.917, 0.583], [2.742, 1.654, 6.731], [6.639, 4.268, 3.831], [9.22, 2.198, 9.748], [5.515, 9.483, 4.803], [4.152, 3.329, 5.002], [2.401, 9.841, 4.875], [0.077, 1.96, 1.849], [4.285, 3.509, 2.549], [8.908, 8.229, 1.723], [3.873, 0.103, 2.449], [0.001, 1.571, 5.628], [0.176, 4.114, 0.06], [10.089, 8.238, 9.121], [8.495, 0.237, 2.404], [9.977, 4.022, 7.632], [3.161, 7.449, 5.443], [7.998, 0.305, 5.213], [9.394, 5.348, 3.438], [4.889, 6.704, 3.259]], "O": [[2.725, 8.126, 2.841], [3.729, 10.043, 10.133], [1.416, 2.396, 8.658], [5.81, 3.736, 0.494], [0.474, 6.017, 5.938], [7.027, 6.605, 5.166], [0.271, 7.381, 4.025], [2.35, 4.338, 6.762], [7.209, 7.273, 8.72], [0.48, 3.831, 4.819], [1.228, 5.853, 8.435], [7.458, 8.506, 6.709], [3.178, 4.819, 0.44], [8.148, 8.579, 3.979], [5.724, 7.36, 0.539], [5.738, 1.014, 0.803], [4.626, 3.438, 7.696], [2.436, 8.008, 9.007], [7.176, 6.603, 2.652], [1.924, 2.055, 3.638], [7.492, 5.365, 0.145], [0.065, 9.912, 0.539], [0.958, 10.097, 2.835], [4.13, 9.355, 7.523], [0.498, 8.637, 6.678], [1.567, 3.792, 2.233], [3.528, 2.186, 0.37], [5.273, 5.545, 9.193]], "Si": [[2.509, 9.715, 3.159], [0.095, 3.194, 9.088], [7.879, 1.273, 3.798], [8.277, 4.069, 3.232], [10.134, 8.271, 0.569], [8.33, 3.692, 7.446], [3.492, 3.157, 6.525], [3.234, 6.84, 3.701], [6.44, 6.39, 9.883], [0.329, 9.488, 8.015], [10.211, 0.307, 1.911], [9.55, 3.008, 0.828], [7.195, 9.232, 5.234], [4.165, 0.754, 0.796], [1.095, 7.151, 9.342], [0.911, 4.992, 7.102], [4.187, 3.631, 0.905], [3.088, 9.478, 8.752], [0.48, 5.532, 4.307], [5.409, 10.376, 3.291], [9.029, 0.974, 6.359], [6.303, 5.909, 3.924], [8.425, 1.03, 8.826], [5.344, 3.077, 3.768], [5.923, 7.569, 2.122], [5.451, 4.797, 7.774]]}}, "run_times": ["melt and quench on the learned potential PET-MAD-S 1.6 (with VASP's single points, to correct its pressure), 6 runs (98 to 103 atoms): 6,267 to 7,781 s each on 4 vCPUs (AMD EPYC).", "r²SCAN+rVV10 relaxation in VASP, 6 runs (98 to 103 atoms): 203 to 664 s each on 16 vCPUs (AMD EPYC, Intel Xeon).", "r²SCAN response to a field in VASP, 4 runs (98 to 100 atoms): 437 to 1,081 s each on 16 vCPUs (AMD EPYC, Intel Xeon).", "r²SCAN+rVV10 force constants in VASP, 4 runs (98 to 100 atoms): 645 to 1,081 s each on 16 vCPUs (AMD EPYC).", "r²SCAN+rVV10 elastic constants in VASP, 6 runs (98 to 103 atoms): 581 to 1,030 s each on 16 vCPUs (AMD EPYC, Intel Xeon).", "HSE06 levels in VASP, 4 runs (98 to 100 atoms): 125 to 194 s each on 16 vCPUs (AMD EPYC).", "r²SCAN optical spectrum in VASP, 4 runs (98 to 100 atoms): 457 to 565 s each on 16 vCPUs (AMD EPYC)."]}